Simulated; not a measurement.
{"material": "amorphous Si₅₄Sr₄₀Al₆ oxide", "family": "silicate glasses and oxynitrides", "design": {"base": "Si", "second": "Sr", "second_percent": 40, "third": "Al", "third_percent": 6, "fourth": null, "fourth_percent": 0, "nitrogen": 0}, "nominal_atomic_percent": {"Al": 2.33, "O": 61.09, "Si": 21.01, "Sr": 15.56}, "method": "The learned potential PET-MAD-S 1.6 cooled 6 melts of about 99 atoms (starting temperature 3600 to 4300 K) at 80 to 95 K/ps, with its pressure corrected to DFT's, to 45% of their starting temperature, and then to 300 K in a few ps. r²SCAN+rVV10 then relaxed each glass's atoms and volume at 0 K. Springs kept the hot anions from pairing. So fast a quench leaves more disorder than a real glass has, and the composition may really crystallise or unmix. VASP then calculated the cells in r²SCAN+rVV10 at one k-point, without spin. A cell counts as relaxed if no force is over 0.15 eV/Å. A learned potential proposes how the ions follow a strain or a field, and directions in which it slides are pinned. That can leave one cell's modulus a fifth too high. The moduli are Voigt's averages, an upper bound. Neighbours are counted within 1.32 times the cation's usual distance to its three nearest anions, and their means are over the cations. The mean bond length averages each kind of bond's median. The formation energy is from the elements' crystals and molecules, whose runs had their own cutoff and k-meshes, with no correction. The electrons' responses are plain r²SCAN's. The spectrum is of independent electrons on a finer mesh, with the empty bands raised by HSE06's shift. Tauc's line is fitted where α is 30,000 to 200,000 per cm, and no gap is given where it ends well below the cells' lowest transitions. The index is at 633 nm, from ε∞ in a finite field, with that spectrum's dispersion.", "check_against_measurements": {"summary": "Against measurements on dense films and bulk glasses of oxides and oxynitrides, this method's mean error, and its root-mean-square error in a change, were: density 1% low and 5% (45 cases); Young's modulus 18% low and 21% (29 cases); index 1% high and 3% (34 cases); dielectric constant κ 3% low and 37% (76 cases); Tauc gap 13% low and 23% (31 cases, and 1 with no value). Over amorphous materials of all sorts, they were 1% high and 2% for 50 bond lengths, and 1% high and 13% for 53 coordination numbers. No formation energy or thermal conductivity was compared.", "properties": {"density": {"bar": "met", "least_change_taken_as_resolved": "12%"}, "Young's modulus": {"bar": "missed, with an error in a change of 21% (23% among films), against a bar of 11% and 64% for predicting no change", "least_change_taken_as_resolved": "26%"}, "refractive index": {"bar": "missed, with an error in a change of 4.1% among films, against a bar of 3.5% and 19% for predicting no change", "least_change_taken_as_resolved": "7%"}, "dielectric constant κ": {"bar": "missed, with an error in a change of 37% (45% among films), against a bar of 15% and 90% for predicting no change", "least_change_taken_as_resolved": "57%"}, "Tauc gap": {"bar": "missed, with an error in a change of 23%, against a bar of 9% and 39% for predicting no change", "least_change_taken_as_resolved": "26%"}, "mean bond length": {"bar": "missed, with an error in a change of 2.7% among films, against a bar of 2% and 22% for predicting no change", "least_change_taken_as_resolved": "4%"}, "mean coordination number": {"bar": "missed, with an error in a change of 13% (15% among films), against a bar of 10% and 69% for predicting no change", "least_change_taken_as_resolved": "17%"}}}, "density_g_per_cm3": {"mean": 3.429, "standard_error": 0.042, "cells": 6}, "youngs_modulus_gpa": {"mean": 63.168, "standard_error": 4.338, "cells": 6}, "refractive_index": {"mean": 1.627, "standard_error": 0.009, "cells": 4}, "static_dielectric_constant": {"mean": 8.603, "standard_error": 0.437, "cells": 4}, "tauc_gap_ev": {"mean": 6.17, "standard_error": 0.038, "cells": 4}, "mean_coordination": {"mean": 5.159, "standard_error": 0.058, "cells": 6}, "mean_bond_length_angstrom": {"mean": 2.146, "standard_error": 0.008, "cells": 6}, "formation_energy_ev_per_atom": {"mean": -3.178, "standard_error": 0.004, "cells": 6}, "reuss_lower_bound_on_youngs_modulus_gpa": 54.788, "neighbours": {"Al": {"O": {"number": 4.214, "median_distance_angstrom": 1.768}}, "O": {"Al": {"number": 0.162, "median_distance_angstrom": 1.768}, "Si": {"number": 1.376, "median_distance_angstrom": 1.63}, "Sr": {"number": 1.75, "median_distance_angstrom": 2.586}}, "Si": {"O": {"number": 4.008, "median_distance_angstrom": 1.63}}, "Sr": {"O": {"number": 6.849, "median_distance_angstrom": 2.586}}}, "spectrum": {"note": "Near and below the gap it includes the defect states that so fast a quench leaves.", "photon_energy_ev": [5.2, 5.7, 6.2, 6.7, 7.2, 7.7, 8.2, 8.7, 9.2], "epsilon_2": [0.001, 0.01, 0.041, 0.116, 0.249, 0.461, 0.795, 1.236, 1.739]}, "notes_on_the_results": {"remarks": ["HSE06's highest filled and lowest empty levels at Γ, which may be a defect's, lie 5.40, 5.47, 5.05, 5.68 eV apart in the cells. It puts the six levels on each side of the gap 1.12 eV further apart, on average, than r²SCAN does.", "Tauc's line is fitted to the cells' mean r²SCAN spectrum of independent electrons, raised by that much, where α is 30,000 to 200,000 cm⁻¹. α first reaches 10,000 cm⁻¹ at 6.45 eV and 100,000 cm⁻¹ at 7.75 eV.", "The cells' own indices are 1.643, 1.601, 1.629, 1.634, and those cells' mean density is 3.463 g/cm³."]}, "run_times": ["melt and quench on the learned potential PET-MAD-S 1.6 (with VASP's single points, to correct its pressure), 6 runs (98 to 100 atoms): 5,431 to 6,584 s each on 4 vCPUs (AMD EPYC).", "r²SCAN+rVV10 relaxation in VASP, 6 runs (98 to 100 atoms): 281 to 1,032 s each on 16 vCPUs (AMD EPYC, Intel Xeon).", "r²SCAN response to a field in VASP, 4 runs (98 to 100 atoms): 1,357 to 2,162 s each on 16 vCPUs (AMD EPYC).", "r²SCAN+rVV10 force constants in VASP, 4 runs (98 to 100 atoms): 523 to 1,021 s each on 16 vCPUs (AMD EPYC, Intel Xeon).", "r²SCAN+rVV10 elastic constants in VASP, 6 runs (98 to 100 atoms): 513 to 1,558 s each on 16 vCPUs (AMD EPYC).", "HSE06 levels in VASP, 4 runs (98 to 100 atoms): 141 to 300 s each on 16 vCPUs (AMD EPYC, Intel Xeon).", "r²SCAN optical spectrum in VASP, 4 runs (98 to 100 atoms): 739 to 950 s each on 16 vCPUs (AMD EPYC)."]}